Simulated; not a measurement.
{"material": "amorphous SiO₂ on monolayer MoSe₂", "family": "amorphous insulators on monolayer channels", "design": {"channel": "MoSe2", "host": "Si", "guest": null, "share": 0.1, "nitrogen": 0}, "what": "one periodic stack of amorphous SiO₂ and monolayer MoSe₂, with two interfaces", "formula": "Mo12H8O96Se24Si46", "method": "A stack is periodic, with one perfect trigonal prismatic sheet of 12 formula units between the two faces of a film of the insulator. The film was melted and quenched alone by the learned potential PET-MAD, with every mass set to 25 u, and four hydrogens on each face, which extra anions balance (two H₂O in an oxide). Restraints kept it within 21 Å, the anions apart, and each hydrogen on an anion near its face. That potential, with D3's dispersion, laid the sheet on the film and set the stack's height. Then r²SCAN+rVV10 relaxed its atoms for up to about eight steps at Γ, and r²SCAN at one other k-point lined up the sheet and the film's middle by the potentials at their atoms. The insulator's edges are medians over 6 cells of the glass alone, which PET-MAD quenched and r²SCAN relaxed. They are from PBE0 with 1/ε∞ of exact exchange, in one snapshot of PET-MAD's zero-point and 300 K vibrations. The sheet is cut from the 2H crystal, as r²SCAN+rVV10 relaxes that. Its edges are the free sheet's in HSE06, each moved as spin–orbit coupling moves r²SCAN's. The code is our DFT code, but for the crystal, the spin–orbit shifts and the glass's ε∞, which are VASP's.", "check_against_measurements": {"summary": "This method failed its check, against 20 barriers for holes by photoemission on MoS₂ and WS₂ of one or more layers. A change of insulator was 1.31 eV off (root mean square), where 0.5 was allowed and predicting no change gives 1.28. The values were 1.0 eV off, and the worst, one each of TiO₂ and ZnO, 2.5 eV. Three changes of channel on silica were 0.95 eV off, against 0.57. Six conduction edges by internal photoemission were from 0.4 eV too low to 1.4 eV too high. These figures are from before hydrogen was tethered to the anions in the melt. The channel's gap, which the barrier for electrons subtracts, is unchecked, as are the density, the permittivity and the bonds.", "properties": {}}, "caveats": ["The barriers rest on the dipoles of the film's faces, which the potential and the assumed amount of hydrogen set, and the standard errors leave that out. The potential feels no long-range field, and nothing keeps a film unpolarised. So a stack's barriers are for the film's middle, between faces whose own can differ by 2 eV. An insulator that is grown on a sheet may meet it quite differently, and its screening of the sheet's gap isn't included.", "A stack has a gap if r²SCAN gives it over 0.3 eV at its one k-point. The others are averaged in, and the mean is unsound if they are the majority.", "By our own rule, a cell is partly crystallised if its cations' strongest Bragg peak is over half a perfect crystal's. Glassy ones have 0.15 to 0.4 of it, and some lie between.", "The hybrid's gaps of these glasses can miss those of real films by about 2 eV either way. Silica's is 9.9 eV against a measured 8.9 (Afanas'ev and Stesmans, 2000).", "The quick quench leaves defects in some films, such as molecules of water, or silicon with under four anions."], "this_stack": {"electron_barrier_ev": 3.176, "hole_barrier_ev": 4.855, "r2scan_gap_at_one_k_point_ev": 2.003}, "mean_of_all_stacks": {"electron_barrier_ev": 2.785, "hole_barrier_ev": 5.245, "percent_with_a_gap": 93.75}, "partly_crystallised": false, "strongest_bragg_peak_of_the_cations": 0.184, "closest_pair_across_without_hydrogen": {"atoms": "Se–O", "angstrom": 3.17}, "hydrogens_on_no_anion": 0, "oxygens_with_two_or_more_hydrogens": 0, "silicons_with_under_four_anions": 0, "quench_ps": 13.8, "structure_from_learned_potential": {"lattice_angstrom": [[11.46, 0.0, 0.0], [-5.73, 9.924, 0.0], [0.0, 0.0, 27.967]], "sites_fractional": [["Mo", 0.1612, 0.664, 0.0618], ["Se", 0.8285, 0.3304, 0.0029], ["Se", 0.8273, 0.3302, 0.121], ["Mo", 0.3278, 0.9973, 0.0614], ["Se", 0.994, 0.6632, 0.0024], ["Se", 0.9943, 0.6639, 0.1208], ["Mo", 0.1617, 0.1649, 0.0614], ["Se", 0.827, 0.8297, 0.0023], ["Se", 0.8277, 0.8302, 0.1206], ["Mo", 0.3283, 0.4966, 0.0624], ["Se", 0.9942, 0.1641, 0.0023], ["Se", 0.995, 0.1633, 0.1205], ["Mo", 0.494, 0.8301, 0.0618], ["Se", 0.1618, 0.4965, 0.0035], ["Se", 0.161, 0.4974, 0.1212], ["Mo", 0.4945, 0.3308, 0.0616], ["Se", 0.1603, 0.9969, 0.0026], ["Se", 0.1594, 0.9972, 0.1197], ["Mo", 0.6609, 0.6633, 0.062], ["Se", 0.3285, 0.3314, 0.0024], ["Se", 0.3279, 0.3297, 0.1211], ["Mo", 0.8277, 0.9967, 0.0616], ["Se", 0.4942, 0.6629, 0.0032], ["Se", 0.4945, 0.6642, 0.1213], ["Mo", 0.6613, 0.1636, 0.0616], ["Se", 0.3274, 0.8302, 0.0024], ["Se", 0.3275, 0.8309, 0.1207], ["Mo", 0.8274, 0.4969, 0.0618], ["Se", 0.4952, 0.1647, 0.0024], ["Se", 0.4948, 0.1641, 0.1201], ["Mo", 0.9935, 0.8296, 0.0614], ["Se", 0.6613, 0.4976, 0.0028], ["Se", 0.6609, 0.4968, 0.1212], ["Mo", 0.9944, 0.3299, 0.0621], ["Se", 0.6605, 0.9964, 0.0024], ["Se", 0.6612, 0.997, 0.1208], ["Si", 0.0785, 0.4455, 0.3829], ["O", 0.6817, 0.8961, 0.5775], ["Si", 0.1286, 0.5021, 0.7587], ["O", 0.0557, 0.3404, 0.7564], ["O", 0.2925, 0.2773, 0.5272], ["Si", 0.9062, 0.9399, 0.7961], ["O", 0.9324, 0.6288, 0.8499], ["O", 0.4869, 0.6289, 0.4502], ["O", 0.1559, 0.9915, 0.6231], ["Si", 0.4453, 0.9328, 0.6833], ["O", 0.5497, 0.7307, 0.7327], ["Si", 0.5225, 0.5499, 0.6102], ["O", 0.9489, 0.4075, 0.5972], ["O", 0.8172, 0.001, 0.29], ["O", 0.1843, 0.0007, 0.4945], ["O", 0.2899, 0.5094, 0.5078], ["O", 0.0821, 0.2051, 0.279], ["Si", 0.3574, 0.6785, 0.3399], ["O", 0.5004, 0.2719, 0.3372], ["Si", 0.5603, 0.681, 0.3997], ["Si", 0.1781, 0.9241, 0.6703], ["O", 0.5905, 0.1347, 0.3816], ["O", 0.1186, 0.3374, 0.5665], ["O", 0.5105, 0.2651, 0.243], ["Si", 0.6924, 0.2197, 0.7142], ["O", 0.3135, 0.3601, 0.3175], ["O", 0.3087, 0.7836, 0.3251], ["O", 0.3002, 0.0267, 0.8993], ["O", 0.5947, 0.7919, 0.8871], ["O", 0.9957, 0.8301, 0.5537], ["Si", 0.0579, 0.1597, 0.406], ["O", 0.3223, 0.9404, 0.6605], ["O", 0.9133, 0.023, 0.4116], ["Si", 0.774, 0.5409, 0.863], ["Si", 0.05, 0.847, 0.4984], ["Si", 0.2007, 0.2048, 0.3106], ["Si", 0.0679, 0.6195, 0.8545], ["Si", 0.7497, 0.183, 0.4897], ["O", 0.9219, 0.9504, 0.6257], ["Si", 0.8323, 0.8837, 0.4416], ["O", 0.2632, 0.1271, 0.2807], ["Si", 0.4141, 0.7184, 0.7554], ["O", 0.7238, 0.64, 0.887], ["O", 0.8123, 0.8283, 0.7554], ["Si", 0.8467, 0.4596, 0.341], ["O", 0.0559, 0.5173, 0.4301], ["Si", 0.9378, 0.113, 0.2548], ["Si", 0.1633, 0.9294, 0.7743], ["O", 0.6633, 0.2574, 0.4726], ["O", 0.7476, 0.4258, 0.9021], ["O", 0.5226, 0.5495, 0.3675], ["O", 0.4884, 0.7579, 0.3746], ["Si", 0.8207, 0.8763, 0.2608], ["O", 0.4101, 0.6148, 0.2979], ["O", 0.8904, 0.1561, 0.6069], ["O", 0.13, 0.1793, 0.4574], ["O", 0.0383, 0.5212, 0.9009], ["O", 0.6555, 0.328, 0.7366], ["Si", 0.7166, 0.4813, 0.7552], ["O", 0.6836, 0.7684, 0.2346], ["O", 0.8164, 0.528, 0.6361], ["Si", 0.7031, 0.2486, 0.4163], ["O", 0.0832, 0.7278, 0.4868], ["Si", 0.0235, 0.6675, 0.7222], ["O", 0.3891, 0.8271, 0.7276], ["O", 0.9226, 0.0855, 0.7859], ["O", 0.1214, 0.8494, 0.317], ["O", 0.337, 0.6523, 0.8981], ["Si", 0.4707, 0.1178, 0.3476], ["Si", 0.4494, 0.5028, 0.316], ["Si", 0.9317, 0.1907, 0.7456], ["Si", 0.8788, 0.0532, 0.6484], ["O", 0.9338, 0.9876, 0.2227], ["O", 0.4564, 0.0578, 0.2935], ["O", 0.5583, 0.0791, 0.7027], ["O", 0.3722, 0.4796, 0.5902], ["O", 0.7798, 0.2841, 0.6661], ["Si", 0.9624, 0.286, 0.5728], ["O", 0.1872, 0.7702, 0.8655], ["Si", 0.6136, 0.8481, 0.6296], ["O", 0.0537, 0.9565, 0.8006], ["O", 0.9721, 0.4305, 0.3406], ["Si", 0.641, 0.8975, 0.5227], ["O", 0.1407, 0.138, 0.3624], ["Si", 0.6587, 0.6989, 0.7565], ["O", 0.7658, 0.3929, 0.3902], ["O", 0.9814, 0.6792, 0.2475], ["Si", 0.5839, 0.3601, 0.2896], ["Si", 0.0314, 0.9595, 0.5877], ["Si", 0.3081, 0.9246, 0.8612], ["O", 0.5634, 0.69, 0.6358], ["O", 0.8703, 0.5739, 0.7385], ["O", 0.6435, 0.0366, 0.5106], ["O", 0.3303, 0.0065, 0.3716], ["O", 0.2893, 0.5661, 0.7509], ["O", 0.2947, 0.7051, 0.4597], ["O", 0.6161, 0.6702, 0.8123], ["O", 0.7211, 0.7729, 0.4054], ["O", 0.2949, 0.9785, 0.8084], ["O", 0.0983, 0.5487, 0.8099], ["O", 0.8815, 0.2541, 0.5228], ["O", 0.1578, 0.7649, 0.3992], ["O", 0.7397, 0.3977, 0.2962], ["Si", 0.1461, 0.6762, 0.4454], ["Si", 0.8155, 0.3874, 0.6227], ["O", 0.7273, 0.9505, 0.6669], ["O", 0.6422, 0.5672, 0.5716], ["O", 0.8003, 0.1883, 0.4336], ["O", 0.7499, 0.892, 0.4874], ["O", 0.6816, 0.3397, 0.5872], ["Si", 0.2328, 0.853, 0.3532], ["Si", 0.9723, 0.7373, 0.2997], ["O", 0.4887, 0.7717, 0.5202], ["O", 0.6441, 0.5622, 0.7346], ["Si", 0.672, 0.4701, 0.6068], ["O", 0.1009, 0.769, 0.7666], ["O", 0.5464, 0.4433, 0.6425], ["Si", 0.3854, 0.1137, 0.2562], ["O", 0.905, 0.6198, 0.3398], ["O", 0.0605, 0.0789, 0.5495], ["O", 0.0798, 0.5637, 0.7158], ["O", 0.4328, 0.7542, 0.8114], ["Si", 0.454, 0.7801, 0.8677], ["O", 0.5619, 0.4901, 0.2834], ["O", 0.1905, 0.9988, 0.7216], ["O", 0.0583, 0.7665, 0.6763], ["O", 0.2319, 0.5477, 0.3652], ["O", 0.8314, 0.8848, 0.8473], ["O", 0.329, 0.0092, 0.2124], ["Si", 0.3883, 0.6537, 0.4843], ["O", 0.9601, 0.1412, 0.6946], ["O", 0.9004, 0.2143, 0.2274], ["O", 0.0589, 0.2987, 0.3936], ["O", 0.9375, 0.8385, 0.4608], ["O", 0.4898, 0.8726, 0.6393], ["O", 0.6989, 0.4744, 0.813], ["O", 0.4439, 0.9164, 0.8746], ["Si", 0.1715, 0.1346, 0.5062], ["O", 0.8764, 0.8016, 0.2946], ["Si", 0.6933, 0.7481, 0.8602], ["Si", 0.2699, 0.3989, 0.5473], ["O", 0.7911, 0.193, 0.7483], ["H", 0.0667, 0.6875, 0.2392], ["H", 0.8074, 0.1771, 0.2185], ["H", 0.6435, 0.6759, 0.245], ["H", 0.2556, 0.0045, 0.1938], ["H", 0.8277, 0.4211, 0.9095], ["H", 0.3613, 0.0534, 0.926], ["H", 0.1165, 0.5162, 0.9106], ["H", 0.3755, 0.6189, 0.9213]]}, "structure_after_r2scan": {"lattice_angstrom": [[11.46, 0.0, 0.0], [-5.73, 9.924, 0.0], [0.0, 0.0, 27.967]], "sites_fractional": [["Mo", 0.1553, 0.6544, 0.0619], ["Se", 0.8227, 0.3209, 0.0028], ["Se", 0.8215, 0.3205, 0.1215], ["Mo", 0.3218, 0.9871, 0.0619], ["Se", 0.9878, 0.6539, 0.0024], ["Se", 0.9885, 0.6538, 0.1214], ["Mo", 0.1553, 0.155, 0.0621], ["Se", 0.8211, 0.8203, 0.0025], ["Se", 0.8217, 0.8203, 0.1217], ["Mo", 0.3221, 0.4869, 0.0628], ["Se", 0.9885, 0.154, 0.0026], ["Se", 0.989, 0.1544, 0.1213], ["Mo", 0.4882, 0.8209, 0.0622], ["Se", 0.1563, 0.4869, 0.0035], ["Se", 0.1548, 0.4877, 0.1218], ["Mo", 0.4888, 0.3215, 0.0622], ["Se", 0.1537, 0.9871, 0.0028], ["Se", 0.1537, 0.9869, 0.1206], ["Mo", 0.6555, 0.6541, 0.0625], ["Se", 0.3222, 0.3213, 0.0028], ["Se", 0.3222, 0.3202, 0.1221], ["Mo", 0.8221, 0.987, 0.0622], ["Se", 0.4884, 0.6533, 0.0035], ["Se", 0.4888, 0.6545, 0.122], ["Mo", 0.656, 0.1539, 0.0618], ["Se", 0.3218, 0.8209, 0.0023], ["Se", 0.3214, 0.8207, 0.1214], ["Mo", 0.8215, 0.4873, 0.0621], ["Se", 0.4893, 0.1549, 0.0027], ["Se", 0.4898, 0.1544, 0.1208], ["Mo", 0.987, 0.8196, 0.062], ["Se", 0.655, 0.4881, 0.0029], ["Se", 0.6554, 0.4874, 0.122], ["Mo", 0.9885, 0.3205, 0.0623], ["Se", 0.6553, 0.9867, 0.0026], ["Se", 0.6557, 0.9876, 0.1217], ["Si", 0.0762, 0.4482, 0.3828], ["O", 0.6848, 0.8941, 0.5771], ["Si", 0.1345, 0.5055, 0.7587], ["O", 0.0612, 0.3435, 0.7561], ["O", 0.2955, 0.2805, 0.5256], ["Si", 0.9127, 0.9425, 0.7956], ["O", 0.9382, 0.6314, 0.8494], ["O", 0.4855, 0.6327, 0.4497], ["O", 0.1603, 0.9923, 0.6223], ["Si", 0.4504, 0.9351, 0.6827], ["O", 0.5559, 0.7335, 0.7322], ["Si", 0.5268, 0.5509, 0.61], ["O", 0.9544, 0.4107, 0.5971], ["O", 0.8121, 0.0046, 0.2912], ["O", 0.183, 0.0035, 0.4928], ["O", 0.2921, 0.5134, 0.5082], ["O", 0.0782, 0.2047, 0.2805], ["Si", 0.3549, 0.6804, 0.3393], ["O", 0.497, 0.2736, 0.338], ["Si", 0.5582, 0.6836, 0.399], ["Si", 0.1833, 0.9257, 0.6696], ["O", 0.5827, 0.1353, 0.3843], ["O", 0.1224, 0.3388, 0.5663], ["O", 0.5066, 0.2647, 0.2437], ["Si", 0.6974, 0.2225, 0.7139], ["O", 0.3112, 0.3615, 0.3174], ["O", 0.3069, 0.7857, 0.3244], ["O", 0.3034, 0.0285, 0.8986], ["O", 0.6013, 0.7958, 0.8864], ["O", 0.9965, 0.8337, 0.5528], ["Si", 0.0557, 0.1627, 0.406], ["O", 0.3274, 0.942, 0.6595], ["O", 0.9112, 0.0256, 0.4108], ["Si", 0.7801, 0.544, 0.8631], ["Si", 0.0488, 0.8501, 0.4974], ["Si", 0.1983, 0.2058, 0.3111], ["Si", 0.0739, 0.6226, 0.8546], ["Si", 0.7514, 0.1865, 0.4906], ["O", 0.9267, 0.9533, 0.6258], ["Si", 0.8303, 0.8863, 0.4406], ["O", 0.2604, 0.127, 0.2819], ["Si", 0.4207, 0.722, 0.7553], ["O", 0.73, 0.6432, 0.8867], ["O", 0.819, 0.8313, 0.7546], ["Si", 0.8425, 0.4611, 0.3418], ["O", 0.0537, 0.518, 0.4307], ["Si", 0.9336, 0.1151, 0.2558], ["Si", 0.1704, 0.9327, 0.7738], ["O", 0.6655, 0.2617, 0.4744], ["O", 0.7514, 0.4277, 0.9017], ["O", 0.5198, 0.5515, 0.3672], ["O", 0.4861, 0.7602, 0.3739], ["Si", 0.8153, 0.8792, 0.2626], ["O", 0.4066, 0.6154, 0.2975], ["O", 0.8926, 0.1572, 0.6059], ["O", 0.125, 0.1828, 0.458], ["O", 0.0444, 0.525, 0.9009], ["O", 0.6609, 0.3309, 0.7363], ["Si", 0.7222, 0.4844, 0.7552], ["O", 0.6769, 0.7708, 0.2374], ["O", 0.8213, 0.531, 0.6356], ["Si", 0.6995, 0.2492, 0.4177], ["O", 0.0811, 0.7302, 0.4862], ["Si", 0.0293, 0.67, 0.722], ["O", 0.3952, 0.83, 0.727], ["O", 0.9286, 0.088, 0.785], ["O", 0.1157, 0.8472, 0.3165], ["O", 0.3424, 0.6552, 0.8966], ["Si", 0.4662, 0.1192, 0.3485], ["Si", 0.4468, 0.5041, 0.3156], ["Si", 0.9373, 0.194, 0.7452], ["Si", 0.883, 0.0562, 0.648], ["O", 0.9289, 0.9888, 0.2244], ["O", 0.4554, 0.0601, 0.2945], ["O", 0.5635, 0.0824, 0.7015], ["O", 0.3771, 0.4807, 0.5894], ["O", 0.7853, 0.2875, 0.6659], ["Si", 0.9663, 0.2885, 0.5725], ["O", 0.1932, 0.7738, 0.8644], ["Si", 0.6179, 0.8488, 0.6295], ["O", 0.0604, 0.9597, 0.7997], ["O", 0.9699, 0.4351, 0.3409], ["Si", 0.6423, 0.9008, 0.523], ["O", 0.1413, 0.1413, 0.3635], ["Si", 0.6651, 0.7019, 0.7562], ["O", 0.7633, 0.3927, 0.3911], ["O", 0.9642, 0.6706, 0.2495], ["Si", 0.5802, 0.3601, 0.29], ["Si", 0.0356, 0.9624, 0.5876], ["Si", 0.3144, 0.9281, 0.8608], ["O", 0.5678, 0.6906, 0.6358], ["O", 0.876, 0.5761, 0.7382], ["O", 0.6468, 0.0419, 0.5131], ["O", 0.3243, 0.0064, 0.3713], ["O", 0.2953, 0.5697, 0.7509], ["O", 0.2926, 0.7071, 0.4601], ["O", 0.6233, 0.6739, 0.8118], ["O", 0.7191, 0.7751, 0.4047], ["O", 0.3022, 0.9817, 0.8076], ["O", 0.1032, 0.5515, 0.8095], ["O", 0.8862, 0.2588, 0.5223], ["O", 0.1554, 0.7637, 0.3984], ["O", 0.7358, 0.3972, 0.2972], ["Si", 0.144, 0.6774, 0.4452], ["Si", 0.821, 0.3906, 0.6226], ["O", 0.7319, 0.9524, 0.6664], ["O", 0.6466, 0.5688, 0.5712], ["O", 0.7961, 0.1872, 0.434], ["O", 0.7486, 0.8962, 0.4863], ["O", 0.6871, 0.3418, 0.587], ["Si", 0.2287, 0.8529, 0.3523], ["Si", 0.964, 0.737, 0.3008], ["O", 0.4891, 0.7767, 0.5198], ["O", 0.6501, 0.565, 0.734], ["Si", 0.6767, 0.4718, 0.6064], ["O", 0.1076, 0.7721, 0.766], ["O", 0.5509, 0.4443, 0.642], ["Si", 0.3822, 0.1133, 0.2569], ["O", 0.8963, 0.6207, 0.3415], ["O", 0.0649, 0.0831, 0.55], ["O", 0.085, 0.5658, 0.7154], ["O", 0.4406, 0.7596, 0.8109], ["Si", 0.4606, 0.7842, 0.8674], ["O", 0.5593, 0.4907, 0.2835], ["O", 0.1968, 0.0011, 0.7208], ["O", 0.0634, 0.7681, 0.6757], ["O", 0.2298, 0.5506, 0.3653], ["O", 0.8381, 0.8875, 0.8467], ["O", 0.3241, 0.0067, 0.214], ["Si", 0.3881, 0.6577, 0.4843], ["O", 0.9649, 0.1456, 0.6937], ["O", 0.9015, 0.2206, 0.2293], ["O", 0.0554, 0.3008, 0.3932], ["O", 0.9353, 0.8412, 0.4603], ["O", 0.4948, 0.8742, 0.6387], ["O", 0.7052, 0.4778, 0.8128], ["O", 0.4502, 0.9203, 0.8741], ["Si", 0.1719, 0.1378, 0.5055], ["O", 0.8722, 0.8062, 0.2969], ["Si", 0.6996, 0.7512, 0.8601], ["Si", 0.2733, 0.4013, 0.5467], ["O", 0.7961, 0.1952, 0.7477], ["H", 0.0483, 0.6943, 0.2343], ["H", 0.8121, 0.1892, 0.2172], ["H", 0.6431, 0.6767, 0.2441], ["H", 0.2504, 0.0003, 0.195], ["H", 0.8292, 0.4196, 0.9097], ["H", 0.369, 0.0634, 0.924], ["H", 0.1214, 0.5191, 0.9115], ["H", 0.3783, 0.6203, 0.9203]]}, "definitions": "The barrier for holes is the channel's valence edge less the insulator's, and that for electrons is the insulator's conduction edge less the channel's. By our own rule, the glass's valence edge passes over one filled level for every 20 anions, which in oxides usually puts it 0.2 to 0.7 eV under the highest, and with nitrogen can put it further. Its conduction edge passes over up to as many empty levels that are spread over fewer than ten atoms.", "run_times": ["r²SCAN and HSE06 on the channel in our DFT code, 2 runs (3 to 12 atoms): 10 to 58 s each on 16 vCPUs (AMD EPYC).", "melt, quench and vibrations of the glass with PET-MAD, 6 runs (117 atoms): 2,438 to 2,602 s each on 4 vCPUs (AMD EPYC).", "r²SCAN relaxation of the glass in our DFT code, 6 runs (117 atoms): 114 to 294 s each on 16 vCPUs (AMD EPYC, Intel Xeon).", "levels of the glass in our DFT code, once with HSE06 and twice with dielectric-dependent PBE0, 6 runs (117 atoms): 205 to 374 s each on 16 vCPUs (AMD EPYC, Intel Xeon).", "melt and quench of the film with PET-MAD, 16 runs (150 atoms): 1,723 to 2,804 s each on 4 vCPUs (AMD EPYC).", "relaxation of the sheet on the film with PET-MAD and D3, 16 runs (186 atoms): 234 to 992 s each on 4 vCPUs (AMD EPYC, Intel Xeon).", "r²SCAN+rVV10 relaxation of the stack in our DFT code, 16 runs (186 atoms): 71 to 304 s each on 16 vCPUs (AMD EPYC, Intel Xeon)."]}